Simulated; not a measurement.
{"material": "GaAs/MgS₀.₈₇₅Te₀.₁₂₅ on GaAs(110)", "family": "junctions between semiconductors of different families", "design": {"substrate": "GaAs", "face": "110", "first": "GaAs", "second": "MgS0.875Te0.125"}, "junction": "GaAs/MgS₀.₈₇₅Te₀.₁₂₅ on GaAs(110)", "substrate": "GaAs", "face": "110", "method": "VASP. Each layer is strained to the substrate's lattice and relaxed in r²SCAN+rVV10. Its band edges are HSE06's, plus the shift that spin–orbit coupling gives the valence edge in r²SCAN. A superlattice of the two, relaxed in r²SCAN, lines them up. An alloy's conduction edge is the centre of its lowest unfolded valley. Its valence edge comes from the centre of its cell's three top levels, split again by the standard three-band formula, with its parents' calculated splitting under this strain and the cell's own strength of spin–orbit coupling.", "check_against_measurements": {"summary": "Against 14 measured junctions between families, the barrier for holes missed by 0.38 eV on average and by up to 0.75. Ten have germanium or its tin alloy as one side, six of them from one laboratory, and all ten steps came out too large in size. Only two join a III–V to a II–VI, and both came out about 0.2 eV too small. The other two, with silicon and copper chloride, came out 0.6 eV too small, and silicon-rich layers were left out of these rules after that was seen. Ten were measured on (001), where the offset depends on the interface's make-up, and all were calculated on (110). Barriers for electrons missed by 0.34 on average, their changes were no better than predicting none, and the gaps weren't scored.", "properties": {"barrier for holes": {"bar": "missed, with values 0.38 eV off on average against a bar of 0.34, though its error in a change is 0.17 where predicting no change has 0.49", "least_change_taken_as_resolved": "0.65 eV"}}, "failed": {"barrier for electrons": "an error in a change of 0.34 eV, against a bar of 0.17 and 0.33 for predicting no change"}}, "limits": "The atoms are at rest and the interfaces abrupt. Each layer is taken as coherent and uniform, whether or not it could be grown so. This method's gaps are mostly too small, by up to about 0.3 eV in cubic III–V compounds, 0.5 in cubic II–VI ones and 0.9 in ZnO, so it can close a narrow gap that is really open. Real interfaces between families mix and dope each other, which is left out. Against the centre of the top levels in cells of 256 atoms, in r²SCAN without spin–orbit coupling, an alloy's valence edge was mostly within 0.04 eV, but up to 0.12 too low in alloys of very unlike anions, whose highest, partly localised level lay up to 0.18 above it. The small cell also mixes the valleys, so the conduction edge can lie 0.3 eV above the cell's lowest level, and is then uncertain by about 0.1.", "definition": "A barrier is the step in energy that a carrier meets in passing from the first layer into the second, as the mean of the superlattice's two interfaces. For electrons it is the second layer's conduction edge less the first's, and for holes the first layer's valence edge less the second's.", "barriers_eV": {"HSE06": {"electrons": 0.454, "holes": 1.698}, "HSE06 with spin–orbit coupling": {"electrons": 0.454, "holes": 1.681}}, "alignment_as_calculated": "of type I, with both carriers in the first layer, though its smaller barrier is near enough to zero for the method's error to change the type", "first_layer": {"material": "GaAs", "cell": "four atoms", "unstrained_a_by_Vegards_law_A": 5.651, "mean_strain_in_plane_percent": 0.0, "strain_along_growth_axis_percent": -0.0, "mean_tensile_stress_in_plane_GPa": -0.0, "mean_bond_lengths_A": {"Ga–As": 2.447}, "band_gap_eV": {"HSE06": 1.412, "HSE06 with spin–orbit coupling": 1.304}, "HSE06_valleys_above_conduction_edge_eV": {"Γ": [-0.0], "L": [0.35, 0.35, 0.35, 0.35], "Δ": [0.62, 0.62, 0.62], "X": [0.65, 0.65, 0.65]}, "r2SCAN_splitting_of_top_two_valence_bands_eV": 0.0, "structure_before_relaxing": {"cell_A": [[3.996, 0.0, 0.0], [0.0, 5.651, 0.0], [0.0, 0.0, 3.996]], "symbols": ["Ga", "As", "Ga", "As"], "positions_A": [[0.0, 0.0, 0.999], [0.0, 1.413, 2.997], [1.998, 2.826, 2.997], [1.998, 4.238, 0.999]]}, "structure_after_relaxing": {"cell_A": [[3.996, 0.0, 0.0], [0.0, 5.651, 0.0], [0.0, 0.0, 3.996]], "symbols": ["Ga", "As", "Ga", "As"], "positions_A": [[0.0, 0.0, 0.999], [0.0, 1.413, 2.997], [1.998, 2.826, 2.997], [1.998, 4.238, 0.999]]}}, "second_layer": {"material": "MgS0.875Te0.125", "cell": "one special quasirandom structure of 32 atoms", "unstrained_a_by_Vegards_law_A": 5.748, "mean_strain_in_plane_percent": -1.69, "strain_along_growth_axis_percent": 1.57, "mean_tensile_stress_in_plane_GPa": -1.4, "mean_bond_lengths_A": {"Mg–S": 2.448, "Mg–Te": 2.691}, "band_gap_eV": {"HSE06": 3.565, "HSE06 with spin–orbit coupling": 3.44}, "HSE06_valleys_above_conduction_edge_eV": {"Γ": [0.0], "X": [0.3, 0.3, 0.23], "Δ": [0.49, 0.5, 0.44], "L": [1.71, 1.69, 1.54, 1.52]}, "splitting_of_top_two_valence_bands_from_its_parents_under_this_strain_eV": 0.119, "small_cells_own_highest_level_above_the_valence_edge_eV": 0.092, "structure_before_relaxing": {"cell_A": [[7.992, 0.0, 0.0], [0.0, 11.302, 0.0], [0.0, 0.0, 8.212]], "symbols": ["Mg", "S", "Mg", "S", "Mg", "S", "Mg", "S", "Mg", "S", "Mg", "S", "Mg", "S", "Mg", "S", "Mg", "S", "Mg", "S", "Mg", "Te", "Mg", "S", "Mg", "S", "Mg", "S", "Mg", "S", "Mg", "Te"], "positions_A": [[0.0, 0.0, 1.027], [0.0, 1.413, 3.08], [1.998, 2.826, 3.08], [1.998, 4.238, 1.027], [0.0, 0.0, 5.133], [0.0, 1.413, 7.186], [1.998, 2.826, 7.186], [1.998, 4.238, 5.133], [0.0, 5.651, 1.027], [0.0, 7.064, 3.08], [1.998, 8.476, 3.08], [1.998, 9.889, 1.027], [0.0, 5.651, 5.133], [0.0, 7.064, 7.186], [1.998, 8.476, 7.186], [1.998, 9.889, 5.133], [3.996, 0.0, 1.027], [3.996, 1.413, 3.08], [5.994, 2.826, 3.08], [5.994, 4.238, 1.027], [3.996, 0.0, 5.133], [3.996, 1.413, 7.186], [5.994, 2.826, 7.186], [5.994, 4.238, 5.133], [3.996, 5.651, 1.027], [3.996, 7.064, 3.08], [5.994, 8.476, 3.08], [5.994, 9.889, 1.027], [3.996, 5.651, 5.133], [3.996, 7.064, 7.186], [5.994, 8.476, 7.186], [5.994, 9.889, 5.133]]}, "structure_after_relaxing": {"cell_A": [[7.992, 0.0, 0.0], [0.0, 11.302, 0.0], [0.0, 0.0, 8.256]], "symbols": ["Mg", "S", "Mg", "S", "Mg", "S", "Mg", "S", "Mg", "S", "Mg", "S", "Mg", "S", "Mg", "S", "Mg", "S", "Mg", "S", "Mg", "Te", "Mg", "S", "Mg", "S", "Mg", "S", "Mg", "S", "Mg", "Te"], "positions_A": [[0.002, 0.026, 1.034], [0.025, 1.451, 3.064], [1.993, 2.904, 3.091], [1.987, 4.255, 1.063], [0.16, 0.172, 5.157], [0.017, 1.445, 7.253], [1.837, 3.037, 7.228], [1.97, 4.287, 5.131], [0.04, 5.662, 1.048], [0.035, 6.983, 3.069], [1.973, 8.442, 3.088], [1.956, 9.821, 1.06], [-0.002, 5.728, 5.154], [0.041, 6.998, 7.259], [1.998, 8.499, 7.227], [1.95, 9.809, 5.129], [3.993, -0.142, 1.205], [3.969, 1.464, 3.053], [5.997, 2.854, 3.097], [6.032, 4.273, 1.069], [3.824, 0.021, 4.985], [3.985, 1.434, 7.263], [6.161, 3.021, 7.222], [6.019, 4.285, 5.123], [3.99, 5.62, 1.03], [3.947, 6.978, 3.065], [5.996, 8.277, 2.925], [6.031, 9.823, 1.059], [3.996, 5.677, 5.161], [3.954, 6.991, 7.254], [5.991, 8.33, 7.395], [6.03, 9.803, 5.136]]}}, "superlattice_before_relaxing": {"cell_A": [[7.992, 0.0, 0.0], [0.0, 11.302, 0.0], [0.0, 0.0, 32.496]], "symbols": ["Ga", "As", "Ga", "As", "Ga", "As", "Ga", "As", "Ga", "As", "Ga", "As", "Ga", "As", "Ga", "As", "Ga", "As", "Ga", "As", "Ga", "As", "Ga", "As", "Ga", "As", "Ga", "As", "Ga", "As", "Ga", "As", "Ga", "As", "Ga", "As", "Ga", "As", "Ga", "As", "Ga", "As", "Ga", "As", "Ga", "As", "Ga", "As", "Ga", "As", "Ga", "As", "Ga", "As", "Ga", "As", "Ga", "As", "Ga", "As", "Ga", "As", "Ga", "As", "Mg", "S", "Mg", "S", "Mg", "S", "Mg", "S", "Mg", "S", "Mg", "S", "Mg", "S", "Mg", "S", "Mg", "S", "Mg", "S", "Mg", "Te", "Mg", "S", "Mg", "S", "Mg", "S", "Mg", "S", "Mg", "Te", "Mg", "S", "Mg", "S", "Mg", "S", "Mg", "S", "Mg", "S", "Mg", "S", "Mg", "S", "Mg", "S", "Mg", "S", "Mg", "S", "Mg", "Te", "Mg", "S", "Mg", "S", "Mg", "S", "Mg", "S", "Mg", "Te"], "positions_A": [[0.0, 0.0, 0.999], [0.0, 1.413, 2.997], [1.998, 2.826, 2.997], [1.998, 4.238, 0.999], [0.0, 0.0, 4.995], [0.0, 1.413, 6.993], [1.998, 2.826, 6.993], [1.998, 4.238, 4.995], [0.0, 0.0, 8.991], [0.0, 1.413, 10.989], [1.998, 2.826, 10.989], [1.998, 4.238, 8.991], [0.0, 0.0, 12.987], [0.0, 1.413, 14.984], [1.998, 2.826, 14.984], [1.998, 4.238, 12.987], [0.0, 5.651, 0.999], [0.0, 7.064, 2.997], [1.998, 8.476, 2.997], [1.998, 9.889, 0.999], [0.0, 5.651, 4.995], [0.0, 7.064, 6.993], [1.998, 8.476, 6.993], [1.998, 9.889, 4.995], [0.0, 5.651, 8.991], [0.0, 7.064, 10.989], [1.998, 8.476, 10.989], [1.998, 9.889, 8.991], [0.0, 5.651, 12.987], [0.0, 7.064, 14.984], [1.998, 8.476, 14.984], [1.998, 9.889, 12.987], [3.996, 0.0, 0.999], [3.996, 1.413, 2.997], [5.994, 2.826, 2.997], [5.994, 4.238, 0.999], [3.996, 0.0, 4.995], [3.996, 1.413, 6.993], [5.994, 2.826, 6.993], [5.994, 4.238, 4.995], [3.996, 0.0, 8.991], [3.996, 1.413, 10.989], [5.994, 2.826, 10.989], [5.994, 4.238, 8.991], [3.996, 0.0, 12.987], [3.996, 1.413, 14.984], [5.994, 2.826, 14.984], [5.994, 4.238, 12.987], [3.996, 5.651, 0.999], [3.996, 7.064, 2.997], [5.994, 8.476, 2.997], [5.994, 9.889, 0.999], [3.996, 5.651, 4.995], [3.996, 7.064, 6.993], [5.994, 8.476, 6.993], [5.994, 9.889, 4.995], [3.996, 5.651, 8.991], [3.996, 7.064, 10.989], [5.994, 8.476, 10.989], [5.994, 9.889, 8.991], [3.996, 5.651, 12.987], [3.996, 7.064, 14.984], [5.994, 8.476, 14.984], [5.994, 9.889, 12.987], [0.002, 0.026, 17.018], [0.025, 1.451, 19.048], [1.993, 2.904, 19.074], [1.987, 4.255, 17.046], [0.16, 0.172, 21.14], [0.017, 1.445, 23.237], [1.837, 3.037, 23.211], [1.97, 4.287, 21.114], [0.04, 5.662, 17.031], [0.035, 6.983, 19.052], [1.973, 8.442, 19.072], [1.956, 9.821, 17.043], [7.99, 5.728, 21.138], [0.041, 6.998, 23.243], [1.998, 8.499, 23.21], [1.95, 9.809, 21.113], [3.993, 11.16, 17.188], [3.969, 1.464, 19.036], [5.997, 2.854, 19.08], [6.032, 4.273, 17.052], [3.824, 0.021, 20.969], [3.985, 1.434, 23.247], [6.161, 3.021, 23.205], [6.019, 4.285, 21.107], [3.99, 5.62, 17.013], [3.947, 6.978, 19.049], [5.996, 8.277, 18.909], [6.031, 9.823, 17.043], [3.996, 5.677, 21.145], [3.954, 6.991, 23.238], [5.991, 8.33, 23.379], [6.03, 9.803, 21.119], [0.002, 0.026, 25.274], [0.025, 1.451, 27.304], [1.993, 2.904, 27.33], [1.987, 4.255, 25.302], [0.16, 0.172, 29.396], [0.017, 1.445, 31.493], [1.837, 3.037, 31.467], [1.97, 4.287, 29.37], [0.04, 5.662, 25.287], [0.035, 6.983, 27.309], [1.973, 8.442, 27.328], [1.956, 9.821, 25.299], [7.99, 5.728, 29.394], [0.041, 6.998, 31.499], [1.998, 8.499, 31.466], [1.95, 9.809, 29.369], [3.993, 11.16, 25.444], [3.969, 1.464, 27.292], [5.997, 2.854, 27.336], [6.032, 4.273, 25.308], [3.824, 0.021, 29.225], [3.985, 1.434, 31.503], [6.161, 3.021, 31.461], [6.019, 4.285, 29.363], [3.99, 5.62, 25.269], [3.947, 6.978, 27.305], [5.996, 8.277, 27.165], [6.031, 9.823, 25.299], [3.996, 5.677, 29.401], [3.954, 6.991, 31.494], [5.991, 8.33, 31.635], [6.03, 9.803, 29.376]]}, "superlattice_after_relaxing": {"cell_A": [[7.992, 0.0, 0.0], [0.0, 11.302, 0.0], [0.0, 0.0, 32.496]], "symbols": ["Ga", "As", "Ga", "As", "Ga", "As", "Ga", "As", "Ga", "As", "Ga", "As", "Ga", "As", "Ga", "As", "Ga", "As", "Ga", "As", "Ga", "As", "Ga", "As", "Ga", "As", "Ga", "As", "Ga", "As", "Ga", "As", "Ga", "As", "Ga", "As", "Ga", "As", "Ga", "As", "Ga", "As", "Ga", "As", "Ga", "As", "Ga", "As", "Ga", "As", "Ga", "As", "Ga", "As", "Ga", "As", "Ga", "As", "Ga", "As", "Ga", "As", "Ga", "As", "Mg", "S", "Mg", "S", "Mg", "S", "Mg", "S", "Mg", "S", "Mg", "S", "Mg", "S", "Mg", "S", "Mg", "S", "Mg", "S", "Mg", "Te", "Mg", "S", "Mg", "S", "Mg", "S", "Mg", "S", "Mg", "Te", "Mg", "S", "Mg", "S", "Mg", "S", "Mg", "S", "Mg", "S", "Mg", "S", "Mg", "S", "Mg", "S", "Mg", "S", "Mg", "S", "Mg", "Te", "Mg", "S", "Mg", "S", "Mg", "S", "Mg", "S", "Mg", "Te"], "positions_A": [[0.007, 0.063, 1.047], [-0.003, 1.562, 2.985], [1.996, 2.972, 3.025], [1.977, 4.357, 1.03], [-0.001, 0.15, 5.003], [0.001, 1.562, 7.01], [1.998, 2.976, 7.036], [2.001, 4.376, 5.031], [0.001, 0.149, 9.014], [0.001, 1.561, 11.016], [1.997, 2.978, 11.036], [1.997, 4.388, 9.034], [0.001, 0.166, 13.028], [-0.002, 1.487, 15.07], [1.996, 2.86, 14.943], [1.997, 4.397, 13.039], [0.009, 5.745, 1.123], [-0.005, 7.236, 3.047], [1.988, 8.639, 3.026], [1.98, 9.942, 0.973], [-0.001, 5.784, 5.019], [0.0, 7.207, 7.016], [1.997, 8.624, 7.028], [2.001, 10.043, 5.031], [0.0, 5.8, 9.017], [0.0, 7.21, 11.013], [1.998, 8.623, 11.043], [1.997, 10.033, 9.035], [0.001, 5.821, 13.023], [-0.005, 7.165, 15.049], [1.998, 8.538, 14.977], [1.999, 10.047, 13.046], [3.987, -0.02, 1.179], [3.998, 1.56, 3.036], [5.994, 2.988, 2.995], [6.011, 4.369, 0.982], [3.995, 0.161, 5.041], [3.994, 1.566, 7.036], [5.993, 2.975, 7.03], [5.99, 4.375, 5.019], [3.995, 0.145, 9.024], [3.995, 1.564, 11.012], [5.995, 2.977, 11.042], [5.995, 4.387, 9.033], [3.995, 0.167, 13.011], [3.998, 1.497, 15.036], [5.996, 2.873, 14.968], [5.996, 4.398, 13.049], [3.981, 5.709, 1.067], [3.999, 7.233, 2.993], [6.001, 8.655, 3.065], [6.01, 9.957, 1.027], [3.996, 5.799, 4.993], [3.995, 7.207, 7.005], [5.994, 8.62, 7.042], [5.989, 10.047, 5.062], [3.995, 5.799, 9.011], [3.996, 7.208, 11.014], [5.994, 8.621, 11.03], [5.994, 10.036, 9.035], [3.996, 5.819, 13.03], [4.003, 7.163, 15.06], [5.995, 8.551, 14.929], [5.994, 10.055, 13.014], [0.01, -0.095, 17.123], [0.035, 1.332, 19.125], [1.996, 2.766, 19.055], [2.001, 4.092, 16.984], [0.162, 0.019, 21.179], [0.02, 1.316, 23.246], [1.853, 2.895, 23.171], [1.972, 4.163, 21.083], [0.011, 5.488, 17.007], [0.038, 6.835, 19.017], [1.985, 8.291, 19.038], [2.0, 9.762, 17.051], [7.989, 5.597, 21.11], [0.042, 6.865, 23.215], [2.006, 8.348, 23.18], [1.951, 9.658, 21.081], [3.992, 11.2, 17.046], [3.973, 1.346, 19.013], [6.006, 2.707, 19.098], [5.992, 4.09, 17.034], [3.835, -0.152, 20.903], [3.986, 1.272, 23.186], [6.148, 2.872, 23.171], [6.023, 4.158, 21.091], [3.986, 5.503, 17.039], [3.955, 6.837, 19.072], [5.996, 8.128, 18.788], [5.998, 9.776, 16.971], [4.0, 5.537, 21.153], [3.961, 6.86, 23.227], [5.994, 8.199, 23.321], [6.045, 9.64, 21.027], [0.011, -0.119, 25.264], [0.021, 1.301, 27.291], [1.984, 2.746, 27.263], [1.976, 4.119, 25.257], [0.15, 0.01, 29.377], [0.021, 1.326, 31.466], [1.82, 2.96, 31.394], [1.962, 4.159, 29.281], [0.025, 5.524, 25.257], [0.034, 6.853, 27.274], [1.977, 8.298, 27.259], [1.966, 9.689, 25.252], [7.986, 5.593, 29.356], [0.043, 6.881, 31.496], [2.0, 8.386, 31.392], [1.95, 9.669, 29.286], [3.997, 11.026, 25.407], [3.977, 1.325, 27.262], [6.009, 2.716, 27.272], [6.018, 4.138, 25.261], [3.833, -0.145, 29.176], [3.977, 1.356, 31.432], [6.172, 2.918, 31.358], [6.021, 4.161, 29.269], [3.974, 5.481, 25.247], [3.952, 6.845, 27.278], [5.999, 8.146, 27.114], [6.034, 9.689, 25.248], [3.993, 5.526, 29.365], [3.948, 6.869, 31.466], [5.985, 8.202, 31.642], [6.028, 9.639, 29.346]]}, "run_times": ["r²SCAN+rVV10 relaxation of a strained layer in VASP, 2 runs (4 to 32 atoms): 31 to 3,894 s each on 16 vCPUs (AMD EPYC).", "r²SCAN and HSE06 levels of a strained layer in VASP, 2 runs (4 to 32 atoms): 118 to 1,007 s each on 16 vCPUs (AMD EPYC).", "r²SCAN levels of a strained layer, without and with spin–orbit coupling, in VASP, 2 runs (4 to 32 atoms): 30 to 539 s each on 16 vCPUs (AMD EPYC).", "r²SCAN relaxation of the superlattice in VASP (128 atoms): 4,992 s on 60 vCPUs (AMD EPYC)."]}